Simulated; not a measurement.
{"formula": "Y5HfRh6", "space_group": "Immm", "property": "Bader charges", "method": {"name": "r²SCAN, with Bader's analysis of the density", "program": "our DFT code", "known_error": "In our tests on over 100 crystals, our DFT code's and VASP's mean charges of an element differed by 0.01 e in the median, and by about 0.3 e at most, in perchlorates, where our DFT code's match a calculation with all the electrons."}, "notes": ["Sites are numbered by element in the order of the structure's list, and are given only where an element's atoms differ by 0.05 e or more.", "A Bader charge is not an oxidation state: in a salt it's usually smaller, and in an alloy it also counts how the atoms share the space.", "Our own script averages the atoms' charges, and gives any maximum of the density on a bond between two like atoms of a non-metal or metalloid to those atoms.", "Electrons between the atoms, as in an electride, count as an atom's unless the density has a maximum there.", "The values leave out spin–orbit coupling."], "values": {"mean_charges_e": {"Y": 1.61, "Hf": 1.62, "Rh": -1.61}, "charges_of_unlike_sites_e": {"Rh1": -1.54, "Rh2": -1.65}, "mean_basin_volumes_Å3": {"Y": 14.4, "Hf": 14.0, "Rh": 24.6}}, "structure": {"cell": {"a": 4.78, "b": 6.805, "c": 14.369}, "sites": [["Y", "2a", 0, 0, 0], ["Y", "4i", 0, 0, 0.3324], ["Y", "4j", 0.5, 0, 0.1661], ["Hf", "2d", 0.5, 0, 0.5], ["Rh", "4h", 0, 0.2315, 0.5], ["Rh", "8l", 0, 0.2603, 0.1587]], "relaxed_in": "r²SCAN", "starting_structure": "a calculated one from the Alexandria database"}, "ground_state": {"method": "r²SCAN", "program": "our DFT code", "energy_above_hull_meV_per_atom": 10, "magnetic_order": "none"}, "run_times": {"this_property": ["Our DFT code, r²SCAN single point with Bader charges (12 atoms, 432 k-points): 15 s on 16 vCPUs (AMD EPYC)."]}}